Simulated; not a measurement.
{"material": "amorphous In₀.₇Ti₀.₃O₁.₆₅ on GaN", "family": "amorphous insulators on GaN and silicon carbide", "design": {"channel": "GaN", "host": "In", "guest": "Ti", "share": 0.3, "nitrogen": 0}, "what": "one cell of amorphous In₀.₇Ti₀.₃O₁.₆₅", "formula": "In30Ti13O71", "method": "Quenched from the melt with the learned potential PET-MAD, which also gave the vibrations, and relaxed with its cell in r²SCAN (our DFT code). The gap with vibrations is from one snapshot, so its difference from the gap at rest is noisy. A gap is at Γ. It passes over one filled level for every 20 anions, and up to as many empty ones that are spread over fewer than ten atoms. The optical permittivity is from r²SCAN in VASP.", "check_against_measurements": {"summary": "Barriers for holes were compared with 18 photoemission values from three groups, mostly of simple oxides on GaN. A change of insulator within one group's values was 0.63 eV off, against 1.03 eV for predicting no change, but among the metal oxides alone it was hardly better than predicting no change. Barriers for electrons failed the same check (1.6 eV off, no better than no change), and oxynitrides, the interface's own dipole and the other properties are unchecked.", "properties": {"barrier for holes": {"bar": "missed, with an error in a change of 0.63 eV, where 0.5 was allowed and predicting no change gives 1.03", "least_change_taken_as_resolved": "0.65 eV"}}, "failed": {"barrier for electrons": "an error in a change of 1.63 eV, against a bar of 0.50 and 1.60 for predicting no change"}}, "known_limit": "Against 12 measured cases on GaN and SiC, ten of this method's conduction edges were within about 0.8 eV, as often high as low. MgO's was about 3 eV too low, and that of an oxide of Al and Ti 1.5 eV too high. So a change in the barrier for electrons between insulators was no better than predicting none.", "caveats": ["By our own rule, a cell is partly crystallised if its cations' strongest Bragg peak is over half a perfect crystal's. Glassy ones have 0.15 to 0.4 of it, and some lie between.", "The hybrid's gaps of these glasses can miss those of real films by about 2 eV either way. Silica's is 9.9 eV against a measured 8.9 (Afanas'ev and Stesmans, 2000), and MgO's barriers on GaN are 2.3 eV for holes and 0.1 for electrons, against a measured 1.2 and 2.8 (Supardan and colleagues, 2019)."], "quench_ps": 15.3, "partly_crystallised": false, "density_g_cm3": 5.797, "optical_permittivity_zz": 4.535, "gap_ev": {"r2scan": 2.078, "hse06": 3.067, "dielectric_dependent_pbe0": 3.527, "dielectric_dependent_pbe0_with_vibrations": 3.364}, "cations": {"In": {"anions_around": 5.6, "median_bond_angstrom": 2.166}, "Ti": {"anions_around": 5.308, "median_bond_angstrom": 1.91}}, "largest_force_left_ev_angstrom": 0.045, "structure_from_learned_potential": {"lattice_angstrom": [[11.479, 0.0, 0.0], [0.0, 11.479, 0.0], [0.0, 0.0, 11.479]], "sites_fractional": [["O", 0.1919, 0.7622, 0.7054], ["O", 0.5445, 0.8121, 0.4041], ["O", 0.0584, 0.7258, 0.9058], ["In", 0.4107, 0.6187, 0.9448], ["O", 0.2226, 0.0298, 0.4325], ["Ti", 0.2385, 0.0694, 0.587], ["In", 0.915, 0.4584, 0.7202], ["O", 0.9161, 0.8198, 0.0856], ["Ti", 0.6327, 0.0381, 0.1297], ["Ti", 0.5603, 0.3482, 0.1148], ["O", 0.431, 0.7179, 0.1048], ["O", 0.6091, 0.2, 0.1531], ["O", 0.2549, 0.9067, 0.9938], ["O", 0.9294, 0.0943, 0.5541], ["O", 0.7157, 0.3414, 0.9017], ["Ti", 0.6216, 0.9404, 0.4312], ["In", 0.2386, 0.5808, 0.656], ["Ti", 0.703, 0.2606, 0.7608], ["O", 0.9424, 0.2361, 0.0976], ["In", 0.0074, 0.7574, 0.7342], ["O", 0.5419, 0.5093, 0.0355], ["In", 0.9363, 0.0889, 0.2103], ["In", 0.0753, 0.1876, 0.9655], ["In", 0.5211, 0.7414, 0.7061], ["O", 0.4153, 0.7863, 0.8588], ["O", 0.5515, 0.3746, 0.2823], ["O", 0.4047, 0.2669, 0.4117], ["O", 0.6304, 0.6702, 0.5721], ["In", 0.0748, 0.8717, 0.0207], ["O", 0.4235, 0.0137, 0.133], ["O", 0.1694, 0.6249, 0.4943], ["O", 0.6165, 0.0307, 0.3012], ["In", 0.0505, 0.3689, 0.2161], ["O", 0.6134, 0.8666, 0.1054], ["O", 0.2815, 0.8154, 0.3459], ["O", 0.5895, 0.9142, 0.7206], ["Ti", 0.4788, 0.0316, 0.6631], ["O", 0.3905, 0.3735, 0.1522], ["In", 0.1237, 0.9062, 0.3173], ["O", 0.2819, 0.4172, 0.6002], ["O", 0.7686, 0.8848, 0.4717], ["In", 0.9108, 0.2679, 0.4834], ["O", 0.7843, 0.11, 0.7937], ["O", 0.7428, 0.5325, 0.735], ["O", 0.3846, 0.6895, 0.5902], ["Ti", 0.2751, 0.0631, 0.1117], ["In", 0.2845, 0.6916, 0.2141], ["In", 0.1586, 0.3261, 0.6991], ["In", 0.7375, 0.4305, 0.327], ["O", 0.1094, 0.0074, 0.1568], ["O", 0.95, 0.62, 0.6415], ["O", 0.0697, 0.8663, 0.4984], ["In", 0.666, 0.5262, 0.8939], ["O", 0.517, 0.4727, 0.5119], ["In", 0.605, 0.6484, 0.1551], ["In", 0.9668, 0.0676, 0.7464], ["O", 0.7617, 0.8874, 0.9009], ["O", 0.4809, 0.2781, 0.9762], ["O", 0.7854, 0.0234, 0.1242], ["O", 0.1235, 0.3538, 0.0342], ["O", 0.0328, 0.2362, 0.796], ["O", 0.71, 0.6734, 0.9952], ["O", 0.5638, 0.1483, 0.7668], ["O", 0.265, 0.1694, 0.2179], ["In", 0.2418, 0.7968, 0.5229], ["In", 0.8531, 0.3781, 0.0286], ["O", 0.5617, 0.0595, 0.524], ["O", 0.117, 0.7521, 0.1827], ["O", 0.7201, 0.4207, 0.1415], ["O", 0.2627, 0.5445, 0.007], ["O", 0.9245, 0.6849, 0.3818], ["Ti", 0.4189, 0.1829, 0.863], ["O", 0.9303, 0.4309, 0.3452], ["In", 0.4336, 0.3304, 0.5928], ["O", 0.7621, 0.7296, 0.2135], ["Ti", 0.7622, 0.8182, 0.0469], ["O", 0.2688, 0.1603, 0.9813], ["O", 0.0218, 0.2134, 0.328], ["Ti", 0.9276, 0.942, 0.5067], ["O", 0.6278, 0.5915, 0.3283], ["O", 0.3746, 0.158, 0.6357], ["O", 0.1534, 0.0143, 0.7089], ["Ti", 0.6567, 0.5033, 0.6022], ["O", 0.7706, 0.497, 0.4978], ["In", 0.2626, 0.8982, 0.808], ["O", 0.8188, 0.3018, 0.6656], ["O", 0.5945, 0.3517, 0.6762], ["In", 0.0044, 0.5528, 0.4766], ["O", 0.9171, 0.4802, 0.8985], ["In", 0.0817, 0.546, 0.9537], ["O", 0.3573, 0.9336, 0.6168], ["O", 0.0216, 0.0205, 0.9205], ["O", 0.1342, 0.4945, 0.7807], ["O", 0.9203, 0.9014, 0.6758], ["O", 0.5156, 0.5826, 0.8003], ["In", 0.2989, 0.3582, 0.9964], ["In", 0.4508, 0.8875, 0.0089], ["In", 0.2034, 0.209, 0.3802], ["In", 0.5755, 0.2018, 0.3591], ["O", 0.9497, 0.9665, 0.3401], ["In", 0.4832, 0.6384, 0.4429], ["O", 0.394, 0.0258, 0.829], ["O", 0.0134, 0.3929, 0.5764], ["Ti", 0.6758, 0.0004, 0.8365], ["O", 0.7456, 0.2586, 0.3943], ["O", 0.3206, 0.3005, 0.8133], ["O", 0.5887, 0.0365, 0.9649], ["Ti", 0.3746, 0.4035, 0.3051], ["In", 0.9424, 0.6776, 0.2019], ["O", 0.1614, 0.2066, 0.5595], ["O", 0.3765, 0.5662, 0.3101], ["In", 0.7479, 0.7075, 0.4107], ["O", 0.2126, 0.3853, 0.3131], ["O", 0.985, 0.5202, 0.1203]]}, "structure_after_r2scan": {"lattice_angstrom": [[11.197, 0.091, -0.282], [0.091, 11.737, -0.383], [-0.282, -0.383, 11.36]], "sites_fractional": [["O", 0.2016, 0.7654, 0.722], ["O", 0.5578, 0.8114, 0.3854], ["O", 0.0544, 0.7249, 0.9084], ["In", 0.3895, 0.6469, 0.9428], ["O", 0.2386, 0.0472, 0.4011], ["Ti", 0.2169, 0.0594, 0.5696], ["In", 0.8756, 0.4614, 0.7079], ["O", 0.9002, 0.8027, 0.0747], ["Ti", 0.6666, 0.0432, 0.1268], ["Ti", 0.5601, 0.3324, 0.1232], ["O", 0.4438, 0.7251, 0.1147], ["O", 0.6198, 0.1962, 0.1642], ["O", 0.2568, 0.9047, 0.0034], ["O", 0.9183, 0.0846, 0.5649], ["O", 0.7146, 0.3398, 0.8963], ["Ti", 0.6253, 0.946, 0.4224], ["In", 0.2789, 0.5687, 0.6682], ["Ti", 0.6997, 0.2444, 0.7608], ["O", 0.9527, 0.2632, 0.0979], ["In", 0.0133, 0.749, 0.7333], ["O", 0.4932, 0.4928, 0.0129], ["In", 0.9595, 0.1072, 0.2203], ["In", 0.0868, 0.2043, 0.971], ["In", 0.5306, 0.7438, 0.7161], ["O", 0.4358, 0.8006, 0.8714], ["O", 0.5674, 0.3668, 0.2971], ["O", 0.4141, 0.2576, 0.4081], ["O", 0.6263, 0.6682, 0.5689], ["In", 0.0604, 0.8723, 0.024], ["O", 0.4082, 0.0248, 0.1618], ["O", 0.1666, 0.6169, 0.5236], ["O", 0.6441, 0.0295, 0.2968], ["In", 0.0675, 0.3777, 0.2132], ["O", 0.6365, 0.879, 0.1084], ["O", 0.2885, 0.7879, 0.3596], ["O", 0.5889, 0.9145, 0.7034], ["Ti", 0.4672, 0.0283, 0.6494], ["O", 0.3966, 0.3593, 0.1647], ["In", 0.1426, 0.9076, 0.3179], ["O", 0.2727, 0.4008, 0.5984], ["O", 0.7726, 0.889, 0.4699], ["In", 0.9256, 0.2485, 0.5015], ["O", 0.7832, 0.0981, 0.8012], ["O", 0.7062, 0.5429, 0.739], ["O", 0.3915, 0.6943, 0.5906], ["Ti", 0.2626, 0.0666, 0.1097], ["In", 0.2835, 0.685, 0.2025], ["In", 0.1519, 0.3299, 0.7062], ["In", 0.7519, 0.4221, 0.3298], ["O", 0.1089, 0.9987, 0.1618], ["O", 0.9298, 0.6166, 0.6452], ["O", 0.1071, 0.9094, 0.5055], ["In", 0.6065, 0.4905, 0.8692], ["O", 0.4853, 0.4727, 0.4958], ["In", 0.6024, 0.6103, 0.1523], ["In", 0.9714, 0.0611, 0.7545], ["O", 0.7371, 0.8659, 0.8921], ["O", 0.4927, 0.2652, 0.982], ["O", 0.818, 0.0507, 0.1122], ["O", 0.1461, 0.3713, 0.0279], ["O", 0.037, 0.2327, 0.7983], ["O", 0.6681, 0.6468, 0.9813], ["O", 0.5602, 0.146, 0.7642], ["O", 0.204, 0.1939, 0.1852], ["In", 0.2356, 0.7828, 0.5362], ["In", 0.8536, 0.4004, 0.024], ["O", 0.564, 0.0644, 0.5166], ["O", 0.1118, 0.7616, 0.1861], ["O", 0.7054, 0.4313, 0.135], ["O", 0.2564, 0.5811, 0.0383], ["O", 0.9322, 0.7029, 0.3961], ["Ti", 0.4095, 0.1741, 0.8712], ["O", 0.9359, 0.462, 0.3293], ["In", 0.4274, 0.3132, 0.5939], ["O", 0.7575, 0.7074, 0.2016], ["Ti", 0.745, 0.785, 0.0297], ["O", 0.2779, 0.1404, 0.97], ["O", 0.0238, 0.2352, 0.3393], ["Ti", 0.9349, 0.942, 0.502], ["O", 0.6361, 0.5828, 0.3351], ["O", 0.359, 0.1496, 0.6207], ["O", 0.1581, 0.0246, 0.7123], ["Ti", 0.6308, 0.5053, 0.5893], ["O", 0.7606, 0.4679, 0.5152], ["In", 0.2585, 0.9133, 0.8189], ["O", 0.8113, 0.2847, 0.6668], ["O", 0.5847, 0.3587, 0.6824], ["In", 0.0005, 0.552, 0.4854], ["O", 0.925, 0.4726, 0.8841], ["In", 0.0817, 0.5511, 0.9523], ["O", 0.3508, 0.9332, 0.5918], ["O", 0.0339, 0.0269, 0.9294], ["O", 0.1843, 0.4991, 0.8046], ["O", 0.9378, 0.8932, 0.6674], ["O", 0.4561, 0.5793, 0.782], ["In", 0.3215, 0.3952, 0.994], ["In", 0.4565, 0.8919, 0.041], ["In", 0.216, 0.2197, 0.377], ["In", 0.5918, 0.1971, 0.3651], ["O", 0.9582, 0.9753, 0.3441], ["In", 0.4773, 0.6592, 0.4329], ["O", 0.3996, 0.0215, 0.8086], ["O", 0.0043, 0.3956, 0.5874], ["Ti", 0.6684, 0.9942, 0.8361], ["O", 0.7698, 0.2508, 0.3863], ["O", 0.3243, 0.2967, 0.8199], ["O", 0.5865, 0.0357, 0.9708], ["Ti", 0.3955, 0.411, 0.3247], ["In", 0.9453, 0.68, 0.2093], ["O", 0.1383, 0.198, 0.5545], ["O", 0.3892, 0.5656, 0.2932], ["In", 0.7459, 0.7179, 0.398], ["O", 0.228, 0.393, 0.3276], ["O", 0.9871, 0.5258, 0.1148]]}, "run_times": ["r²SCAN and HSE06 on the channel's crystal in our DFT code (4 atoms): 11 s on 16 vCPUs (Intel Xeon).", "melt, quench and vibrations of the glass with PET-MAD, 6 runs (114 atoms): 1,608 to 2,922 s each on 4 vCPUs (AMD EPYC, Intel Xeon).", "r²SCAN relaxation of the glass in our DFT code, 6 runs (114 atoms): 262 to 987 s each on 16 vCPUs (AMD EPYC, Intel Xeon).", "levels of the glass in our DFT code, once with HSE06 and twice with dielectric-dependent PBE0, 6 runs (114 atoms): 445 to 1,328 s each on 16 vCPUs (AMD EPYC, Intel Xeon).", "melt and quench of the insulator on the channel with PET-MAD, 10 runs (291 atoms): 790 to 1,537 s each on 16 vCPUs (AMD EPYC, Intel Xeon).", "r²SCAN relaxation of the stack in our DFT code, 10 runs (381 atoms): 541 to 957 s each on 16 vCPUs (AMD EPYC, Intel Xeon)."]}